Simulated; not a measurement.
{"what": "The least recoil energy that knocks Mo off a surface, as in sputtering and in the ion step of plasma atomic layer etching", "surface": "bare Mo(100)", "kick": "It's given to the Mo atom, along the outward normal.", "series": "Other records change the material, its ending, the modifier, its coverage, the kicked atoms or the angle.", "method": "Born–Oppenheimer molecular dynamics in plane-wave PAW DFT, with r²SCAN in VASP, a cutoff of 400 eV and no dipole correction. It has a shifted 2×2 mesh, Gaussian smearing of 0.2 eV, whose free energy it follows, and the PAW file Mo.", "search": "The kicked atoms are given one common velocity, and the rest start still, at 0 K. Velocity Verlet moves them on VASP's forces, with no thermostat and a time step that keeps each move under about 0.1 Å. As bonds stretch, the electrons are solved again from spin-polarised starts, and a lower state is taken. A trial near the threshold then goes back to about where that state became the lower. The energy that it still gains is added to the outward motion of the kicked atoms and their ligands. A trial ends once the leading atom has turned back, or has come clear, with whatever it carries, by 2.5 Å more than the covalent radii's sum and at least 4 Å, or by 0.8 Å less once it's over the whole slab and pulled by under 0.2 eV/Å. One that does neither in 1.6 ps or 700 steps, or that nears the slab's next image, counts as not leaving. One that is clear counts as leaving if it has energy to spare. That is its kinetic energy along the normal, less the binding that remains and the numerical drift of the total energy, of which a hot molecule, or one with atoms that weren't kicked, is charged only its rise's share. The binding comes from the slab and the fragment calculated apart, each neutral and as it stands. Kicks are tried until one that takes it off and one that doesn't lie within 6%. That assumes that a stronger kick never does less, which can fail where the atom runs into others or can take them with it. Where that seemed likely, a weaker kick was tried too.", "limits": "This is one site and one direction, and counts only the first flight. What leaves is taken to be neutral, and the electrons stay in their lowest state that was found. Their total spin is free to change, which a real flight may be too quick for, and would then cost more. There are no vibrations, which would spread the threshold, and no spin–orbit coupling, which would lower it for a heavy open-shell atom. It isn't the ion energy at which sputtering begins, since an ion passes on only part of its energy, and that has to be turned outwards.", "check_against_measurements": "Three thresholds in r²SCAN were checked against electron-beam damage. A threshold's largest part is the energy to free an atom, which was checked by 24 elements' cohesive energies, without zero-point or spin–orbit terms. In r²SCAN those are a mean of 0.36 eV (6%) off, and the differences between elements 0.51 eV (25%), of which 94% have the right sign. The three thresholds meet the marks that were set beforehand, but those differences miss theirs, of 20%, so a comparison between elemental solids is rough. Mo's own cohesive energy is 5.70 eV, 16.5% under the measured one (Kittel, 2005).", "slab": "Mo₅₆, over 79 Å². The slab was cut from the bulk crystal, with 7 atomic layers. The lowest 2 are held at the bulk's places. Its lattice is r²SCAN+rVV10's, from our DFT code. Its free atoms were relaxed in r²SCAN in VASP, to a largest force of 0.02 eV/Å. The relaxation was local, and in this one cell, so it can miss a reconstruction of the real face.", "threshold_in_r²SCAN": {"eV": 6.59, "between_eV": [6.413, 6.766], "found": "as the middle of those two kicks, to within 2.7%", "the_Mo_leaves_just_above_it_as": "Mo", "ratio_to_the_frozen_removal_energy": 1.03}, "the_kicked_atoms": {"about": "In r²SCAN, before the kick. Bonds are judged by distance, up to 1.25 times the covalent radii's sum, but none is counted between a compound's cations, and only one for an H on a non-metal. Bader's charges scatter by about 0.1 e between like atoms.", "kicked_mass_Da": 96.0, "depth_of_the_Mo_under_the_highest_atom_Å": 0.0, "bonds_to_the_rest_Å": {"Mo–Mo": [2.44, 2.66, 2.66, 2.8, 2.8, 2.86, 3.04, 3.53, 3.53]}, "Bader_charges_e": {"the_kicked_Mo": -0.09, "mean_of_the_atoms_that_hold_it": {"Mo": -0.02}}}, "frozen_removal_energy": {"about": "The energy to take the kicked atoms far away with every atom frozen, theirs and the slab's, as single points on the r²SCAN structure. The slab and the free atoms are each neutral, and each the lowest that a few starting spins led to. The other methods start from r²SCAN's electronic states, and only rVV10 has long-range dispersion. Nothing relaxes, so it's more than a desorption energy.", "eV": {"r²SCAN": 6.38, "r²SCAN+rVV10": 6.76, "PBEsol": 7.97, "RPBE": 6.24}, "the_methods": "agree that it costs energy", "spread_eV": 1.73, "spread_%_of_r²SCAN's": 27.2, "moments_in_r²SCAN_μB": {"free Mo": 6, "the slab that is left": 0.0}}, "trials_in_r²SCAN": [{"kick_eV": 6.413, "outcome": "the Mo turned back", "after_fs": 542, "steps_calculated": 104, "highest_rise_Å": 4.38, "gained_by_changes_of_spin_state_eV": 0.06, "drift_of_the_total_energy_%_of_the_kick": 0.1}, {"kick_eV": 6.766, "outcome": "Mo leaves", "after_fs": 269, "steps_calculated": 61, "highest_rise_Å": 4.53, "kinetic_energy_along_the_normal_eV": 0.32, "binding_that_remains_eV": 0.13, "spare_eV": 0.2, "gained_by_changes_of_spin_state_eV": 0.01, "drift_of_the_total_energy_%_of_the_kick": -0.2}, {"kick_eV": 9.226, "outcome": "Mo leaves", "after_fs": 141, "steps_calculated": 55, "highest_rise_Å": 4.32, "kinetic_energy_along_the_normal_eV": 2.88, "binding_that_remains_eV": 0.18, "spare_eV": 2.72, "gained_by_changes_of_spin_state_eV": 0.02, "drift_of_the_total_energy_%_of_the_kick": -0.2}], "the_slowest_flight_that_left": {"about": "In r²SCAN, after the kick of 6.766 eV. The rise, the kinetic energy and the pull are along the normal, for the centre of mass of the kicked atoms with any ligands that hung on them, less any that have broken away. Their moment is that within the PAW spheres, which hold only part of it.", "columns": ["fs", "rise_Å", "kinetic_energy_eV", "the_cell's_potential_energy_eV", "pull_back_eV_per_Å", "moment_μB"], "rows": [[15.36, 0.55, 5.59, 1.15, 2.84, 1.79], [32.39, 1.08, 4.26, 2.43, 2.35, 3.36], [48.56, 1.52, 3.27, 3.36, 2.07, 3.85], [71.17, 2.05, 2.29, 4.29, 1.64, 4.18], [98.31, 2.58, 1.53, 5.05, 1.23, 4.35], [125.39, 3.02, 1.07, 5.5, 0.92, 4.43], [167.36, 3.56, 0.66, 5.87, 0.58, 4.5], [209.36, 4.0, 0.46, 6.05, 0.36, 4.54], [269.36, 4.53, 0.32, 6.06, 0.18, 4.56]], "hardest_pull_eV_per_Å": 3.39, "at_a_rise_of_Å": 0.46, "as_Mo_comes_clear": {"angle_from_the_normal_deg": 29, "kinetic_energy_of_its_sideways_motion_eV": 0.1, "kinetic_energy_of_the_slab_eV": 0.27, "largest_move_of_an_atom_of_the_slab_Å": 0.3}}, "least_energy_of_a_particle_that_could_give_the_kick": {"about": "By the kinematics of one elastic head-on collision, from the r²SCAN threshold. They hold only for one direct hit from behind the atom, as by an electron that has crossed a thin foil, and aren't thresholds for a plasma's ions.", "an_ion_eV": {"He": 42.9, "Ne": 11.5, "Ar": 7.94, "Kr": 6.62, "Xe": 6.75}, "an_electron_keV": 234.0}, "tests_of_the_method": {"The frozen removal energy in r²SCAN on a shifted 4×4 mesh": {"eV": 6.45, "difference_eV": 0.07, "difference_%": 1.2}}, "structure": {"about": "In Å, with atoms counted from 0.", "cell": [[8.893, 0.0, 0.0], [0.0, 8.893, 0.0], [0.0, 0.0, 23.3]], "symbols": ["Mo", "Mo", "Mo", "Mo", "Mo", "Mo", "Mo", "Mo", "Mo", "Mo", "Mo", "Mo", "Mo", "Mo", "Mo", "Mo", "Mo", "Mo", "Mo", "Mo", "Mo", "Mo", "Mo", "Mo", "Mo", "Mo", "Mo", "Mo", "Mo", "Mo", "Mo", "Mo", "Mo", "Mo", "Mo", "Mo", "Mo", "Mo", "Mo", "Mo", "Mo", "Mo", "Mo", "Mo", "Mo", "Mo", "Mo", "Mo", "Mo", "Mo", "Mo", "Mo", "Mo", "Mo", "Mo", "Mo"], "positions": [[0.0, 2.223, 2.0], [2.223, 4.446, 2.0], [0.0, 6.67, 2.0], [2.223, 0.0, 2.0], [4.446, 2.223, 2.0], [6.67, 4.446, 2.0], [4.446, 6.67, 2.0], [6.67, 0.0, 2.0], [0.0, 0.0, 3.572], [2.223, 2.223, 3.572], [0.0, 4.446, 3.572], [2.223, 6.67, 3.572], [4.446, 0.0, 3.572], [6.67, 2.223, 3.572], [4.446, 4.446, 3.572], [6.67, 6.67, 3.572], [0.006, 6.669, 5.118], [2.217, 0.0, 5.119], [0.006, 2.223, 5.119], [2.217, 4.446, 5.119], [4.452, 6.669, 5.118], [6.664, 0.0, 5.118], [4.452, 2.223, 5.118], [6.664, 4.446, 5.118], [-0.001, 4.446, 6.709], [2.224, 6.67, 6.709], [-0.001, 0.0, 6.709], [2.224, 2.223, 6.709], [4.446, 4.446, 6.709], [6.67, 6.669, 6.709], [4.446, 0.0, 6.709], [6.67, 2.223, 6.709], [-0.002, 2.223, 8.266], [2.225, 4.446, 8.265], [-0.002, 6.67, 8.265], [2.225, 0.0, 8.265], [4.445, 2.223, 8.265], [6.671, 4.446, 8.265], [4.445, 6.669, 8.265], [6.671, 0.0, 8.265], [-0.012, 0.0, 9.857], [2.235, 2.223, 9.857], [-0.012, 4.446, 9.857], [2.235, 6.67, 9.857], [4.434, 0.0, 9.857], [6.682, 2.223, 9.857], [4.434, 4.446, 9.857], [6.682, 6.669, 9.857], [0.261, 6.67, 11.29], [1.962, 0.0, 11.29], [0.261, 2.224, 11.29], [1.962, 4.446, 11.29], [4.707, 6.669, 11.289], [6.409, -0.001, 11.289], [4.707, 2.224, 11.289], [6.409, 4.446, 11.289]], "held_atoms": [0, 1, 2, 3, 4, 5, 6, 7, 8, 9, 10, 11, 12, 13, 14, 15], "kicked_atoms": [48], "direction_of_the_kick": [0, 0, 1], "moves_of_over_0.2_Å_by_the_end_of_the_trial_at_6.766_eV": {"Mo 48": [0.84, 0.0, 4.53], "Mo 49": [0.2, -0.07, -0.08], "Mo 50": [-0.3, 0.0, -0.04], "Mo 51": [0.2, 0.07, -0.08]}}, "run_times": ["r²SCAN relaxation in VASP (56 atoms): 1,337 s on 32 vCPUs (AMD EPYC).", "single point in VASP (r²SCAN), 6 runs (55 to 56 atoms): 164 to 1,316 s each on 32 vCPUs (AMD EPYC, Intel Xeon).", "single points of a free atom or molecule in VASP, in several spin states (r²SCAN) (1 atoms): 260 s on 16 vCPUs (AMD EPYC).", "a leg of a r²SCAN trajectory in VASP, 13 runs (56 atoms): 2,473 to 5,624 s each on 32 vCPUs (AMD EPYC, Intel Xeon).", "single points in VASP (r²SCAN, r²SCAN+rVV10, PBEsol, RPBE), 2 runs (55 to 56 atoms): 276 to 297 s each on 32 vCPUs (AMD EPYC).", "single points of a free atom or molecule in VASP, in several spin states (r²SCAN, r²SCAN+rVV10, PBEsol, RPBE) (1 atoms): 277 s on 16 vCPUs (AMD EPYC).", "r²SCAN single point in VASP, with Bader's charges by critic2 (56 atoms): 235 s on 32 vCPUs (AMD EPYC)."]}